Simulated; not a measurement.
{"film": "amorphous In–Ga–Zn oxide (In:Ga:Zn = 2:1:3)", "defect": "two H in an oxygen vacancy", "method": "Plane-wave PAW DFT in VASP 6.6.1, with the potentials In_d, Ga_d_GW, Zn, O and H, at 450 eV, in a periodic amorphous cell of about 72 metal atoms, made self-consistent at the one k-point (¼, ¼, ¼). Each run begins with a rough one in PBEsol, which in a charged cell gives a BRMIX warning, as it starts from neutral atoms. Every run is a single point at a structure that r²SCAN relaxed in our DFT code, in a cell that a learned potential had quenched. A defect's structure is a minimum from a search about one site. It needn't be the lowest there, nor its charge the stable one. The cell has one defect for about 100 O, and a uniform background cancels any charge. Its O are matched to the perfect film's by the least movement, which also names any vacant site, and a distance from the defect is from the nearest of that site and its H. r²SCAN and LAK are meta-GGAs, and HSE06 is a screened hybrid. A shift is a core electron's binding energy, as XPS sees it, less its element's mean in the perfect cell. An initial-state shift has no hole, and is that of the depth of r²SCAN's 1s level, for the metals too. A shift with the hole comes from the cost in total energy of taking an electron from one atom's O 1s, In 3d, Ga 2p or Zn 2p shell and out of the cell, while the valence electrons relax, without spin, and the atoms and the other core electrons are held. That cost less the 1s level's depth is set against its mean over eight O, or two atoms of that metal, drawn at random from the perfect cell, and the difference is added to the initial-state shift. A defect's cell is aligned with the perfect one on the levels of the half of the atoms that lie furthest from the defect. The atoms described are any hydroxyl's O, the nearest metal to any H on metal and, where electrons are trapped, the nearby metal or pair of metals whose spheres gain most s electrons in r²SCAN. Beside an H, those must also match the metals that hold the electrons in our DFT code. If that leaves no O or no metal, the most changed one is added, which is that within 4 Å whose 1s level the defect moves most, up or down. In, Ga and Zn count as bonded to O within 2.65, 2.35 and 2.5 Å, and to H within 2.45, 2.2 and 2.25, and H to O within 1.3.", "film's_making": "The film is modelled by 7 cubic, periodic and stoichiometric cells of 162 atoms, with no surface and no hydrogen of their own. A learned potential cooled each from a melt, at 10 K/ps from 1,900 to 700 K, at no pressure. 3 more of this film's cells were dropped for beginning to crystallise. r²SCAN relaxed the cells to zero pressure, though a cube keeps a shear stress of about 1 GPa, and aged them: it put a vacancy (neutral, and +2) or a proton at each O, or a hydride beside each metal atom, relaxed, undid that and relaxed again, and kept any form that was over 0.04 eV lower with no O–O or metal–metal bond. A wider search can still find lower ones. A sputtered or ALD film isn't made so, and its structure may differ.", "known_errors": "An initial-state shift can have the wrong sign beside a defect: in our first 450 or so defects, r²SCAN's hole added 0.4 to 1.0 eV at a hydroxyl, and took 0.3 to 1.0 eV from a metal with trapped electrons, 0.2 ± 0.1 from a hydride's metal and 0.1 ± 0.2 from an O beside a vacancy. Beside a charged defect that was alone, with no free carriers, the shifts would be roughly 0.2 eV higher for each positive charge and lower for each negative one, which can be 100% of them, and that isn't added. The few drawn atoms leave the zero of the shifts with a hole unsure by about 0.04 eV, or 8% of a shift of 0.5 eV. In five defects' cells, a cutoff of 600 eV or four k-points moved r²SCAN's shifts by at most 0.01 eV, or 2% of their mean size. Between gases, such shifts were within about 5% of those of PySCF with all electrons, though each metal had only two or three gases. No larger cell was tried, and no second code has repeated a film.", "lab_check": "Against hydroxyls' measured O 1s shifts in eight crystalline hydroxides and oxyhydroxides, r²SCAN's were 14% (0.16 eV) off on average, mostly too small, which passes our bar of 25%. LAK's and HSE06's were 12% off. In amorphous InGaZnO₄, ZnGa₂O₄ and ZnAl₂O₄, seven separations of O 1s from a metal's line, less the same in that metal's own oxide, were 92% (0.23 eV) off in r²SCAN, which misses that bar, though the sources themselves scatter by 0.1 to 0.3 eV. The shifts of metal–metal bonds in GaSe and InSe had the right sign and were 33% too small, but are too few for a test. No shift at a vacancy or a hydride was checked.", "series": "XPS shifts: pairs of H in oxygen vacancies in amorphous In–Ga–Zn oxide (In:Ga:Zn = 2:1:3)", "cell": {"name": "cell 4, site 109", "atoms_with_no_defect": "In24 Ga12 Zn36 O90", "side_Å": 12.63, "film's_density_g/cm³": 6.06}, "charge": "+2", "hydrogen_is": "one H on metal and a hydroxyl", "metals_about_the_vacant_site_in_the_perfect_film": "GaZn3", "atoms_within_4_Å_of_the_defect_or_described_below,_by_their_numbers_in_this_cell,_xyz_in_Å": "the vacant site: -0.30 0.23 -0.31; H 161: 0.00 0.00 0.00; H 162: -2.54 2.18 0.35; O 150: -2.63 2.14 -0.64; O 156: -2.37 2.61 1.91; Zn 55: 1.59 0.04 -0.43; Zn 36: -0.30 -0.19 1.64; O 126: -0.97 0.31 -2.49; Zn 47: -2.13 -0.69 -1.41; Ga 30: -1.14 3.05 -1.30; Ga 35: -3.08 1.06 2.63; O 113: -0.07 3.15 0.20; Ga 29: -0.51 2.91 1.95; Zn 49: -3.52 4.22 1.83; In 6: -4.39 3.16 -1.38; O 89: -2.25 -0.27 1.73; O 76: 0.02 -2.12 1.93; O 91: 2.67 -1.13 0.76; O 121: 0.22 1.37 2.71; O 151: 1.96 -0.55 -2.29; O 135: 2.35 1.82 -0.79; O 118: -5.06 4.00 0.55; Zn 50: -0.58 -3.06 0.33; O 102: -2.05 -2.48 -0.87; O 122: -4.95 1.06 2.45; Zn 44: 0.36 -0.57 -3.60; O 160: -5.65 1.59 -1.05; O 139: -1.53 4.91 -1.60; O 130: 0.64 -3.23 -1.25; O 82: 0.04 2.90 -2.69; O 83: -3.08 2.99 -3.12; O 117: -3.09 5.83 0.89; Zn 58: 1.84 -2.68 2.06; In 9: -5.90 0.15 0.57; In 7: 2.02 2.09 -2.90; Zn 57: 1.81 -2.46 -2.57", "atoms": [{"line": "O 1s of atom 150", "is": "a hydroxyl's O", "neighbours_(and_how_many_O_each_metal_has)": "Ga at 1.87 Å (4 O), In at 2.17 Å (5 O); H at 0.996 Å", "from_the_defect_Å": 1.0, "in_the_perfect_film": "Ga at 1.85 Å (4 O), Zn at 2.16 Å (5 O), In at 2.22 Å (5 O), In at 2.35 Å (6 O)", "moved_from_there_Å": 0.86, "initial-state_shift_in_r²SCAN_eV": 0.97, "of_which_the_change_from_the_perfect_film_eV": 1.02, "shift_with_the_hole_eV": {"r²SCAN": 1.75, "LAK": 1.9, "HSE06": 1.8}}, {"line": "Zn 2p of atom 55", "is": "the nearest metal to an H on metal", "neighbours": "O at 1.96, 1.99 and 1.99 Å; H at 1.65 Å; nearest metal Zn at 2.81 Å", "from_the_defect_Å": 1.65, "in_the_perfect_film": "O at 1.93, 1.97, 1.98 and 1.99 Å; nearest metal Zn at 2.96 Å", "moved_from_there_Å": 0.2, "initial-state_shift_in_r²SCAN_eV": 0.22, "of_which_the_change_from_the_perfect_film_eV": 0.57, "shift_with_the_hole_eV": {"r²SCAN": -0.11, "LAK": -0.17, "HSE06": -0.1}}], "other_atoms_within_4_Å": {"columns": "the atom (and its neighbours), its distance from the defect in Å, its initial-state shift in r²SCAN, and the change in that from the perfect film, in eV", "rows": ["O 156 (Ga2Zn) 1.63 0.56 0.23", "Zn 36 (3 O and 1 H, was 4 O) 1.67 0.44 0.51", "O 126 (InZn2, was In2Zn2) 2.28 -0.32 0.02", "Zn 47 (3 O, was 5 O) 2.33 0.57 0.81", "Ga 30 (4 O) 2.33 0.06 0.26", "Ga 35 (4 O) 2.60 0.13 0.15", "O 113 (InGa2) 2.65 -0.14 -0.23", "Ga 29 (4 O) 2.68 -0.21 -0.01", "Zn 49 (4 O) 2.70 0.15 0.23", "In 6 (5 O) 2.72 0.36 0.11", "O 89 (GaZn2) 2.83 0.13 0.28", "O 76 (Zn4) 2.87 0.22 0.12", "O 91 (InZn3, was InZn2) 2.99 0.09 0.28", "O 121 (InGaZn) 3.04 0.07 -0.02", "O 151 (Zn4) 3.06 -0.10 0.11", "O 135 (In2Zn2) 3.07 -0.29 -0.04", "O 118 (InGaZn2, was InGaZn) 3.12 0.20 0.28", "Zn 50 (4 O) 3.13 0.04 0.27", "O 102 (In2Zn2) 3.27 0.65 0.56", "O 122 (InGaZn2) 3.39 0.85 0.12", "Zn 44 (4 O) 3.45 0.15 -0.10", "O 160 (In2Zn) 3.46 -0.09 0.40", "O 139 (InGaZn2, was InZn2) 3.51 0.28 0.72", "O 130 (In2Zn2, was InZn3) 3.52 -0.19 0.20", "O 82 (In2Ga, was In3Ga) 3.59 -0.29 -0.44", "O 83 (In3) 3.60 -0.06 0.33", "O 117 (Zn4) 3.73 0.14 0.10", "Zn 58 (4 O) 3.85 0.03 -0.15", "In 9 (6 O) 3.94 0.39 0.21", "In 7 (6 O) 3.95 0.16 -0.04", "Zn 57 (4 O, was 5 O) 3.99 0.10 0.38"]}, "initial-state_shifts_in_r²SCAN_of_the_cell's_88_O_other_than_a_hydroxyl's": {"mean_change_from_the_perfect_film_of_the_18_within_4_Å_eV": 0.17, "greatest_eV": {"here": 0.87, "at_the_same_sites_in_the_perfect_film": 0.77}, "number_over_+0.8_eV": {"here": 3, "at_the_same_sites_in_the_perfect_film": 0}}, "rough_addition_to_the_shifts_beside_the_defect_if_it_were_alone,_with_no_background_or_free_carriers,_as_a_point_charge_in_the_film's_calculated_static_permittivity_eV": 0.37, "mean_seconds_for_one_hole_on_16_vCPUs,_with_the_last_two_starting_from_r²SCAN's_orbitals": {"the start in PBEsol": 228, "r²SCAN": 351, "LAK": 462, "HSE06": 2522}, "run_times": ["r²SCAN ground state, with core levels and field gradients, in VASP, 2 runs (162 to 163 atoms): 672 to 721 s each on 16 vCPUs (AMD EPYC, Intel Xeon).", "single points with a core hole in r²SCAN, then LAK, then HSE06, in VASP, 2 runs (163 atoms): 2,963 to 4,167 s each on 16 vCPUs (AMD EPYC).", "LAK ground state, with core levels and field gradients, in VASP (163 atoms): 892 s on 16 vCPUs (AMD EPYC).", "HSE06 ground state, with core levels and field gradients, in VASP (163 atoms): 3,341 s on 16 vCPUs (AMD EPYC)."]}